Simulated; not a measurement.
{"film": "amorphous Ga–Zn oxide (Ga:Zn = 5:1)", "defect": "two H in an oxygen vacancy", "method": "Plane-wave PAW DFT in VASP 6.6.1, with the potentials In_d, Ga_d_GW, Zn, O and H, at 450 eV, in a periodic amorphous cell of about 72 metal atoms, made self-consistent at the one k-point (¼, ¼, ¼). Each run begins with a rough one in PBEsol, which in a charged cell gives a BRMIX warning, as it starts from neutral atoms. Every run is a single point at a structure that r²SCAN relaxed in our DFT code, in a cell that a learned potential had quenched. A defect's structure is a minimum from a search about one site. It needn't be the lowest there, nor its charge the stable one. The cell has one defect for about 100 O, and a uniform background cancels any charge. Its O are matched to the perfect film's by the least movement, which also names any vacant site, and a distance from the defect is from the nearest of that site and its H. r²SCAN and LAK are meta-GGAs, and HSE06 is a screened hybrid. A shift is a core electron's binding energy, as XPS sees it, less its element's mean in the perfect cell. An initial-state shift has no hole, and is that of the depth of r²SCAN's 1s level, for the metals too. A shift with the hole comes from the cost in total energy of taking an electron from one atom's O 1s, In 3d, Ga 2p or Zn 2p shell and out of the cell, while the valence electrons relax, without spin, and the atoms and the other core electrons are held. That cost less the 1s level's depth is set against its mean over eight O, or two atoms of that metal, drawn at random from the perfect cell, and the difference is added to the initial-state shift. A defect's cell is aligned with the perfect one on the levels of the half of the atoms that lie furthest from the defect. The atoms described are any hydroxyl's O, the nearest metal to any H on metal and, where electrons are trapped, the nearby metal or pair of metals whose spheres gain most s electrons in r²SCAN. Beside an H, those must also match the metals that hold the electrons in our DFT code. If that leaves no O or no metal, the most changed one is added, which is that within 4 Å whose 1s level the defect moves most, up or down. In, Ga and Zn count as bonded to O within 2.65, 2.35 and 2.5 Å, and to H within 2.45, 2.2 and 2.25, and H to O within 1.3.", "film's_making": "The film is modelled by 8 cubic, periodic and stoichiometric cells of 174 atoms, with no surface and no hydrogen of their own. A learned potential cooled each from a melt, at 10 K/ps from 1,900 to 700 K, at no pressure. r²SCAN relaxed the cells to zero pressure, though a cube keeps a shear stress of about 1 GPa, and aged them: it put a vacancy (neutral, and +2) or a proton at each O, or a hydride beside each metal atom, relaxed, undid that and relaxed again, and kept any form that was over 0.04 eV lower with no O–O or metal–metal bond. A wider search can still find lower ones. A sputtered or ALD film isn't made so, and its structure may differ.", "known_errors": "An initial-state shift can have the wrong sign beside a defect: in our first 450 or so defects, r²SCAN's hole added 0.4 to 1.0 eV at a hydroxyl, and took 0.3 to 1.0 eV from a metal with trapped electrons, 0.2 ± 0.1 from a hydride's metal and 0.1 ± 0.2 from an O beside a vacancy. Beside a charged defect that was alone, with no free carriers, the shifts would be roughly 0.2 eV higher for each positive charge and lower for each negative one, which can be 100% of them, and that isn't added. The few drawn atoms leave the zero of the shifts with a hole unsure by about 0.04 eV, or 8% of a shift of 0.5 eV. In five defects' cells, a cutoff of 600 eV or four k-points moved r²SCAN's shifts by at most 0.01 eV, or 2% of their mean size. Between gases, such shifts were within about 5% of those of PySCF with all electrons, though each metal had only two or three gases. No larger cell was tried, and no second code has repeated a film.", "lab_check": "Against hydroxyls' measured O 1s shifts in eight crystalline hydroxides and oxyhydroxides, r²SCAN's were 14% (0.16 eV) off on average, mostly too small, which passes our bar of 25%. LAK's and HSE06's were 12% off. In amorphous InGaZnO₄, ZnGa₂O₄ and ZnAl₂O₄, seven separations of O 1s from a metal's line, less the same in that metal's own oxide, were 92% (0.23 eV) off in r²SCAN, which misses that bar, though the sources themselves scatter by 0.1 to 0.3 eV. The shifts of metal–metal bonds in GaSe and InSe had the right sign and were 33% too small, but are too few for a test. No shift at a vacancy or a hydride was checked.", "series": "XPS shifts: pairs of H in oxygen vacancies in amorphous Ga–Zn oxide (Ga:Zn = 5:1)", "cell": {"name": "cell 1, site 151", "atoms_with_no_defect": "Ga60 Zn12 O102", "side_Å": 12.77, "film's_density_g/cm³": 5.2}, "charge": "0", "hydrogen_is": "two H on metals", "metals_about_the_vacant_site_in_the_perfect_film": "Ga2Zn2", "atoms_within_4_Å_of_the_defect_or_described_below,_by_their_numbers_in_this_cell,_xyz_in_Å": "the vacant site: 0.79 0.27 -1.37; H 173: 0.00 0.00 0.00; H 174: 1.47 0.15 -1.75; Ga 48: -1.23 -0.07 -0.94; Ga 29: 0.87 -0.37 -3.23; Zn 62: 1.98 -0.07 -0.04; O 88: -0.93 -0.18 -2.76; Zn 69: 0.72 2.48 -0.78; O 154: -0.31 2.26 0.88; O 99: 2.50 0.42 -3.96; O 167: 1.67 -0.24 1.92; O 157: -1.50 -1.91 -0.82; Ga 35: 0.74 1.38 2.09; O 143: 1.37 -2.16 -3.06; O 156: 2.13 1.82 0.33; O 92: 0.51 2.64 -2.72; O 87: -2.40 1.31 -0.74; O 141: 3.03 -1.63 -0.16; Ga 3: 2.61 -2.49 -1.71; Ga 39: 1.99 2.17 -3.77; O 121: -0.53 -2.36 1.91; Ga 54: -0.57 -3.14 0.26; O 89: -0.47 0.26 3.22; Ga 4: 0.58 -1.30 2.98; O 73: 4.09 -1.72 -2.77; Ga 57: -2.09 2.48 1.23; O 146: 0.15 -0.06 -5.00; O 150: 4.59 0.99 -0.24; Ga 38: 3.79 -0.83 -4.36; O 129: 1.11 -3.51 -0.37; O 111: 3.41 3.08 -3.12; O 93: -3.19 1.23 1.88; Zn 66: 4.84 -0.88 0.03", "atoms": [{"line": "O 1s of atom 154", "is": "the most changed O within 4 Å", "neighbours_(and_how_many_O_each_metal_has)": "Ga at 1.82 Å (5 O), Ga at 1.83 Å (5 O), Zn at 1.97 Å (4 O)", "from_the_defect_Å": 2.44, "in_the_perfect_film": "Ga at 1.87 Å (5 O), Ga at 1.88 Å (5 O), Zn at 2.10 Å (5 O), Ga at 2.18 Å (5 O)", "moved_from_there_Å": 0.81, "initial-state_shift_in_r²SCAN_eV": -0.49, "of_which_the_change_from_the_perfect_film_eV": -0.58, "shift_with_the_hole_eV": {"r²SCAN": -0.45, "LAK": -0.49, "HSE06": -0.48}}, {"line": "Ga 2p of atom 48", "is": "the nearest metal to an H on metal", "neighbours": "O at 1.82, 1.85 and 1.87 Å; H at 1.55 Å; nearest metal Ga at 3.10 Å", "from_the_defect_Å": 1.55, "in_the_perfect_film": "O at 1.83, 1.87, 1.90, 2.00 and 2.18 Å; nearest metal Zn at 2.88 Å", "moved_from_there_Å": 0.25, "initial-state_shift_in_r²SCAN_eV": -0.08, "of_which_the_change_from_the_perfect_film_eV": -0.27, "shift_with_the_hole_eV": {"r²SCAN": -0.27, "LAK": -0.3, "HSE06": -0.27}}, {"line": "Ga 2p of atom 29", "is": "the nearest metal to an H on metal", "neighbours": "O at 1.87, 1.87, 1.94 and 1.95 Å; H at 1.68 Å; nearest metal Ga at 2.83 Å", "from_the_defect_Å": 1.68, "in_the_perfect_film": "O at 1.87, 1.92, 1.92, 1.93 and 1.94 Å; nearest metal Ga at 2.90 Å", "moved_from_there_Å": 0.18, "initial-state_shift_in_r²SCAN_eV": 0.0, "of_which_the_change_from_the_perfect_film_eV": 0.02, "shift_with_the_hole_eV": {"r²SCAN": -0.23, "LAK": -0.22, "HSE06": -0.22}}], "other_atoms_within_4_Å": {"columns": "the atom (and its neighbours), its distance from the defect in Å, its initial-state shift in r²SCAN, and the change in that from the perfect film, in eV", "rows": ["Zn 62 (3 O and 2 H, was 4 O) 1.79 0.20 0.51", "O 88 (Ga3, was Ga4) 2.26 -0.23 -0.05", "Zn 69 (4 O, was 5 O) 2.29 0.24 0.28", "O 99 (Ga3) 2.45 0.23 -0.12", "O 167 (Ga2Zn) 2.56 -0.80 0.09", "O 157 (Ga3) 2.56 0.13 0.13", "Ga 35 (5 O) 2.61 -0.45 -0.07", "O 143 (Ga3) 2.66 0.50 0.02", "O 156 (Ga2Zn2) 2.66 -0.55 -0.02", "O 92 (Ga2Zn) 2.75 0.62 0.23", "O 87 (Ga3) 2.84 -0.18 0.03", "O 141 (GaZn3) 2.85 -0.34 0.11", "Ga 3 (5 O) 2.88 0.17 0.07", "Ga 39 (4 O) 2.90 0.41 0.10", "O 121 (Ga2Zn) 3.08 -0.32 0.14", "Ga 54 (4 O) 3.20 -0.27 0.11", "O 89 (Ga3) 3.26 -0.34 0.13", "Ga 4 (5 O) 3.30 -0.08 0.17", "O 73 (Ga3) 3.37 -0.08 0.12", "Ga 57 (5 O) 3.46 -0.52 -0.12", "O 146 (Ga3) 3.52 -0.17 -0.09", "O 150 (Ga2Zn) 3.57 -0.47 -0.14", "Ga 38 (4 O) 3.63 0.36 -0.02", "O 129 (Ga3) 3.70 -0.31 -0.07", "O 111 (Ga3) 3.77 0.33 0.00", "O 93 (Ga2) 3.90 -1.04 0.04", "Zn 66 (4 O) 3.95 -0.54 -0.05"]}, "initial-state_shifts_in_r²SCAN_of_the_cell's_101_O": {"mean_change_from_the_perfect_film_of_the_18_within_4_Å_eV": 0.0, "greatest_eV": {"here": 0.94, "at_the_same_sites_in_the_perfect_film": 0.94}, "number_over_+0.8_eV": {"here": 3, "at_the_same_sites_in_the_perfect_film": 3}}, "mean_seconds_for_one_hole_on_16_vCPUs,_with_the_last_two_starting_from_r²SCAN's_orbitals": {"the start in PBEsol": 270, "r²SCAN": 304, "LAK": 334, "HSE06": 2839}, "run_times": ["r²SCAN ground state, with core levels and field gradients, in VASP, 2 runs (174 to 175 atoms): 551 to 671 s each on 16 vCPUs (AMD EPYC, Intel Xeon).", "single points with a core hole in r²SCAN, then LAK, then HSE06, in VASP, 3 runs (175 atoms): 3,207 to 4,240 s each on 16 vCPUs (AMD EPYC, Intel Xeon).", "LAK ground state, with core levels and field gradients, in VASP (175 atoms): 540 s on 16 vCPUs (Intel Xeon).", "HSE06 ground state, with core levels and field gradients, in VASP (175 atoms): 4,199 s on 16 vCPUs (Intel Xeon)."]}